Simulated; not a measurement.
{"formula": "BaIr2Zn", "space_group": "R3m", "property": "electric field gradients and quadrupole couplings", "method": {"name": "r²SCAN", "program": "dft", "known_error": "These runs use the DFT code's usual PAW data, as the ground state did."}, "notes": ["The gradients are for atoms at rest. Vzz is the tensor's principal value of largest size. A coupling is the size of eQVzz/h, for the isotope's tabulated quadrupole moment Q (Stone, IAEA, INDC(NDS)-0833, 2021). A site's number counts its element's sites in the structure's order.", "Spin–orbit coupling is left out, which can move the gradients at and beside Ir. In our tests it moved some heavy elements' by next to nothing, and Bi's in Bi₂Se₃ by over half.", "The gradients are those of the magnetic state, whose order, uneven filling of the orbitals or slight distortion can give a site a gradient or an asymmetry that the structure's symmetry forbids. Where it makes a site's atoms differ, the largest is given. An NQR line leaves out the hyperfine field of that order, which would split it.", "The remaining notes are on the crystal's structure and ground state.", "The magnetic orders were compared without spin–orbit coupling, which is strong on Ir, and can change which is lowest."], "caution": "Some of these results are doubtful; see the notes after them.", "values": {"sites": {"Ba": {"Vzz_1e21_V_per_m2": -18.6, "asymmetry": 0.0, "isotope": "137Ba", "quadrupole_coupling_size_MHz": 106, "highest_NQR_line_MHz": 53.0}, "Ir1": {"Vzz_1e21_V_per_m2": 17.7, "asymmetry": 0.0, "Vzz_axis": "along c", "isotope": "191Ir", "quadrupole_coupling_size_MHz": 349, "highest_NQR_line_MHz": 174}, "Ir2": {"Vzz_1e21_V_per_m2": 15.1, "asymmetry": 0.0, "Vzz_axis": "along c", "isotope": "191Ir", "quadrupole_coupling_size_MHz": 298, "highest_NQR_line_MHz": 149}, "Zn": {"Vzz_1e21_V_per_m2": 12.5, "asymmetry": 0.0, "isotope": "67Zn", "quadrupole_coupling_size_MHz": 36.9, "highest_NQR_line_MHz": 11.1}}}, "structure": {"cell": {"a": 4.405, "c": 16.839}, "sites": [["Ba", "3a", 0, 0, 0], ["Ir", "3a", 0, 0, 0.1861], ["Ir", "3a", 0, 0, 0.5129], ["Zn", "3a", 0, 0, 0.8165]], "relaxed_in": "r²SCAN", "starting_structure": "a calculated one from the Alexandria database"}, "ground_state": {"method": "r²SCAN", "program": "dft", "energy_above_hull_meV_per_atom": 28, "magnetic_order": "ferromagnetic", "kind_of_order_is_decided_in_this_method": false}, "notes_on_the_results": {"notes": ["By Löwdin's projections in the DFT code, Ir1's d orbitals hold 8.09 electrons, and dxy + dx²−y² − (dxz + dyz)/2 − dz² is −0.35, with z along the axis of Vzz; Ir2's d orbitals hold 8.11 electrons, and dxy + dx²−y² − (dxz + dyz)/2 − dz² is −0.36, with z along the axis of Vzz. These counts move charge from anions to cations, so they compare only between sites with like neighbours, and to about 0.03 electron. A positive imbalance makes Vzz more positive, but uneven p orbitals, which aren't counted, often outweigh it.", "The gradient at Ir1 and Ir2 is less sure than the known error says.", "At Ba and Zn, a coarser mesh of k-points may change the gradient by up to a quarter, or by 0.04 × 10²¹ V/m² where it is small.", "The remaining notes are on the crystal's structure and ground state.", "The magnetic order is undecided, since the lowest states are too close to rank with confidence. DFT often gives a metal weak moments that the real one lacks, so this one's may not be real."]}, "run_times": {"this_property": ["r²SCAN single point with electric field gradients (4 atoms, 12,800 k-points, spin-polarised): 77 s on 16 vCPUs (Intel Xeon).", "r²SCAN single point with electric field gradients on a coarser k-mesh as a check (4 atoms, 5,324 k-points, spin-polarised): 5.2 min on 4 vCPUs (Intel Xeon).", "r²SCAN single point (4 atoms, 2,704 k-points, spin-polarised): 48 s on 16 vCPUs (AMD EPYC).", "Together these used 54 vCPU-minutes."]}}